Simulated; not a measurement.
{"formula": "Tl2Cu2SnS4", "space_group": "Ibam", "property": "relaxed structure and ground state", "method": {"name": "r²SCAN+D3", "program": "dft", "in_general": "The crystal is relaxed with density functional theory in a plane-wave PAW code, using r²SCAN+D3, with spin. That is r²SCAN, a meta-GGA functional, with the D3(BJ) correction for dispersion forces. DFT starts from a learned potential's guess (PET-MAD or PET-OMat) where that lies near the starting structure, and from the starting structure too where the guess goes far. A few collinear magnetic orders are tried wherever a moment survives, and the relaxation keeps the starting symmetry unless such an order lowers it. All this is at 0 K, for perfectly ordered crystals, without zero-point energy, spin–orbit coupling or a Hubbard U. D3 adds an attraction between pairs of atoms, whose strength goes by their elements and their numbers of neighbours. It is used with Becke–Johnson damping and without its three-body term. D4 has one, but its pair terms differ too, since they depend on charges and have other fitted numbers. In the binding between layers, chains or molecules, that difference outweighed the triples in about half of 38 crystals that we compared. For some elements the pairs' strength can change abruptly with the number of neighbours, which put steps of up to 75 meV per atom in the energies of their measured crystals as we scaled the cells. Such steps turned up with Cr, Mn, Fe, Co, Ni, Ge, Mo, Tc, Ru, Pd, In, Sn, W, Re, Tl and Pb, though seldom with some of them.", "caveats": ["Spin–orbit coupling, which is left out, may narrow or close this gap. In our tests on 202 insulators with thallium, pooled over methods from PBE and r²SCAN to hybrids and G₀W₀, it took 0.15 eV off the gap in the median, and up to 1.0."]}, "notes": ["The dispersion term of r²SCAN+D3 can change abruptly with an atom's number of neighbours. As we scaled measured crystals' cells, this put steps of up to 6 meV per atom in the energies of some with Sn, and of up to 6 meV per atom in the energies of some with Tl. We didn't check this crystal or its elements' references for such a step. One could make its cell and energy wrong."], "structure": {"cell": {"a": 5.264, "b": 11.365, "c": 13.493}, "sites": [["Tl", "8j", 0.2369, 0.3785, 0], ["Cu", "8g", 0, 0.2747, 0.25], ["Sn", "4a", 0, 0, 0.25], ["S", "16k", 0.2349, 0.1304, 0.1433]], "relaxed_in": "r²SCAN+D3", "starting_structure": "a measured one from the Crystallography Open Database", "before_relaxation": {"space_group": "Ibam", "cell": {"a": 5.379, "b": 11.268, "c": 13.413}, "sites": [["Tl", "8j", 0.2345, 0.3784, 0], ["Cu", "8g", 0, 0.2809, 0.25], ["Sn", "4a", 0, 0, 0.25], ["S", "16k", 0.2309, 0.1283, 0.1415]]}}, "values": {"volume_Å3_per_atom": 22.42, "density_g_per_cm3": 6.44, "formation_energy_eV_per_atom": -0.406, "band_gap_eV": 0.41, "least_direct_gap_eV": 0.84, "magnetic_order": "none"}, "measured": ["Measured at 175 K: a = 5.379 Å, b = 11.268 Å and c = 13.413 Å (McGuire et al., Chemistry of Materials, 2005; COD 4000522). The relaxed volume is 0.7% smaller. In the measured cell, the relaxed fractional coordinates put every atom within 0.07 Å of its measured place."], "notes_on_the_results": {"notes": ["Relaxed Tl₂Cu₂SnS₄: space group Ibam, 18 atoms in the primitive cell, 22.42 Å³ per atom, 6.44 g/cm³", "Neighbours: Tl has 8 S at 3.26 to 3.46 Å and 1 Tl at 3.72 Å [TlS₈ cube]. Cu has 4 S (2 at 2.28 and 2 at 2.51 Å) and 2 Cu at 2.69 Å [CuS₄ tetrahedron, uneven bonds, angles 98 to 123°]. Sn has 4 S at 2.41 Å [SnS₄ tetrahedron, angles 104 to 118°]. S has 2 Cu at 2.28 and 2.51 Å, 1 Sn at 2.41 Å and 4 Tl at 3.26 to 3.46 Å. The shortest Cu–Sn distance is 3.12 Å, Tl–Cu 3.79 Å and Tl–Sn 3.90 Å.", "Formation energy: −0.406 eV per atom, from hcp Tl (space group P6_3/mmc), fcc Cu (space group Fm-3m), grey Sn (space group Fd-3m) and orthorhombic S₈ (space group Fddd).", "Magnetism: no moments survive from a start with parallel spins.", "Band gap (r²SCAN+D3): 0.41 eV, indirect, from a point near k = (0.36, 0, 0) to Γ. The least direct gap is 0.84 eV, at Γ. Spin–orbit coupling, which is left out, may narrow or close this gap. In our tests on 202 insulators with thallium, pooled over methods from PBE and r²SCAN to hybrids and G₀W₀, it took 0.15 eV off the gap in the median, and up to 1.0. Here k is in the reciprocal axes of the conventional cell."]}, "run_times": {"this_calculation": ["r²SCAN+D3 single point (18 atoms, 24 k-points, spin-polarised): 27 s on 4 vCPUs (Intel Xeon).", "r²SCAN+D3 single point (18 atoms, 192 k-points): 10 s on 16 vCPUs (AMD EPYC).", "r²SCAN+D3 relaxation, 2 runs (18 atoms): 12 s (135 k-points, 3 steps) and 13 s (72 k-points, 9 steps) on 16 vCPUs (AMD EPYC).", "r²SCAN+D3 single point with band energies, 2 runs (18 atoms, 72 k-points): 6 s (bands at 16 k-points) and 11 s (bands at 74 k-points) on 16 vCPUs (AMD EPYC).", "s-dftd3, D3 dispersion energies at several volumes (18 atoms): 1 s on 4 vCPUs (AMD EPYC).", "Together these used 16 vCPU-minutes."]}}